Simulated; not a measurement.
{"formula": "FeCo3Al4", "space_group": "P4/mmm", "property": "phonon spectrum", "method": {"name": "harmonic phonons by finite displacements in r²SCAN", "program": "The DFT code for the forces and phonopy 4.13 for the interpolation, with our own scripts for the force constants and sums", "known_error": "In our tests on crystals that r²SCAN makes magnetic metals, the highest optical frequency at Γ, without any longitudinal shift, was typically 4% from the measured one and at worst 19% (12 crystals), but it gave a stable ferromagnet (hcp Co) a large imaginary mode in two programs."}, "notes": ["The force constants are from frozen waves at 8 distinct wavevectors, on a superlattice that is at least 7 Å across. One 10.5 Å across wasn't run, since it might have passed our limits on one calculation's memory, time or number of runs.", "The electrons are smeared by 0.15 eV, which weakens any anomaly that comes from the Fermi surface.", "On a superlattice under 10 Å across the displacements may be off by 5% or more, since it has few of the long waves on which they rest.", "The sums over the modes are given whether or not the crystal survives to each temperature, and leave out anharmonicity, thermal expansion, the electrons' part and the spins' part.", "The k-points can move a metal's low modes far: in our tests a denser mesh raised one by half in one metal, and made a large imaginary one real in another.", "An instability that the Fermi surface causes between the calculated wavevectors could be missed, as could a weak one to a uniform strain.", "The Debye temperature is that of a Debye spectrum with the same mean frequency, and can lie far from the usual one, which rests on the sound waves.", "The dispersion's lines are in the reciprocal axes of the conventional cell, and run from Γ up to the wave that doubles the primitive cell. A point with * is interpolated, which is least sure for the lowest branches, and can make a real mode imaginary. On a superlattice under 10 Å across, a low mode with * can be off by half or more, as one was in our test of HfVGe.", "The remaining notes are on the crystal's structure and ground state.", "r²SCAN puts the magnetic metals Cr, Fe and Co too low in energy beside many of their compounds, so one that has been made can seem unstable, most of all where that element is among its competing phases.", "r²SCAN can give a metal moments that are too large, or that the real one lacks, and can choose the wrong order."], "structure": {"cell": {"a": 2.796, "c": 11.934}, "sites": [["Fe", "1a", 0, 0, 0], ["Co", "1b", 0, 0, 0.5], ["Co", "2g", 0, 0, 0.2575], ["Al", "2h", 0.5, 0.5, 0.1355], ["Al", "2h", 0.5, 0.5, 0.3783]], "relaxed_in": "r²SCAN", "starting_structure": "a calculated one from the Alexandria database"}, "values": {"has_imaginary_modes": false, "highest_frequency_cm-1": 431, "optical_frequencies_at_gamma_cm-1": [122, 122, 133, 133, 160, 174, 201, 201, 255, 280, 280, 307, 307, 325, 325, 341, 341, 352, 368, 400, 403], "frequencies_at_zone_boundary_cm-1": {"Z": [59, 59, 72, 72, 78, 94, 176, 176, 180, 180, 230, 230, 287, 287, 300, 300, 328, 328, 340, 340, 358, 376, 386, 409], "X": [165, 186, 197, 200, 208, 210, 219, 223, 227, 231, 240, 260, 275, 277, 297, 297, 300, 351, 357, 388, 389, 400, 413, 430], "R": [168, 186, 187, 202, 204, 219, 222, 228, 232, 233, 238, 239, 275, 277, 297, 300, 318, 323, 374, 382, 392, 398, 414, 431], "A": [196, 196, 221, 221, 235, 244, 244, 245, 248, 249, 256, 256, 302, 311, 335, 348, 371, 371, 381, 381, 398, 398, 404, 404], "M": [196, 196, 225, 225, 231, 234, 237, 237, 248, 255, 260, 260, 298, 317, 331, 349, 370, 370, 382, 382, 397, 397, 405, 405]}, "dispersion_cm-1": {"(ζ, 0, 0)": {"ζ = 0": [0, 0, 0, 122, 122, 133, 133, 160, 174, 201, 201, 255, 280, 280, 307, 307, 325, 325, 341, 341, 352, 368, 400, 403], "ζ = 1/8*": [70, 72, 106, 116, 122, 138, 145, 196, 203, 203, 206, 234, 280, 304, 308, 316, 322, 337, 338, 347, 352, 366, 392, 396], "ζ = 1/4*": [127, 133, 139, 143, 171, 175, 189, 196, 214, 218, 234, 242, 281, 296, 315, 327, 331, 334, 344, 362, 363, 382, 384, 388], "ζ = 3/8*": [159, 175, 176, 182, 193, 202, 204, 212, 232, 232, 245, 246, 280, 284, 303, 311, 311, 346, 353, 379, 386, 387, 402, 417], "ζ = 1/2": [165, 186, 197, 200, 208, 210, 219, 223, 227, 231, 240, 260, 275, 277, 297, 297, 300, 351, 357, 388, 389, 400, 413, 430]}, "(ζ, ζ, 0)": {"ζ = 0": [0, 0, 0, 122, 122, 133, 133, 160, 174, 201, 201, 255, 280, 280, 307, 307, 325, 325, 341, 341, 352, 368, 400, 403], "ζ = 1/8*": [91, 100, 118, 132, 147, 149, 154, 202, 208, 218, 222, 224, 295, 310, 313, 318, 335, 335, 342, 348, 350, 363, 383, 390], "ζ = 1/4": [159, 163, 181, 187, 188, 191, 205, 211, 228, 237, 249, 255, 318, 328, 333, 344, 345, 346, 352, 361, 364, 367, 370, 373], "ζ = 3/8*": [191, 198, 214, 223, 224, 225, 233, 240, 243, 243, 246, 250, 301, 324, 331, 356, 359, 368, 371, 371, 387, 388, 393, 395], "ζ = 1/2": [196, 196, 225, 225, 231, 234, 237, 237, 248, 255, 260, 260, 298, 317, 331, 349, 370, 370, 382, 382, 397, 397, 405, 405]}, "(0, 0, ζ)": {"ζ = 0": [0, 0, 0, 122, 122, 133, 133, 160, 174, 201, 201, 255, 280, 280, 307, 307, 325, 325, 341, 341, 352, 368, 400, 403], "ζ = 1/8*": [16, 16, 22, 112, 112, 142, 142, 147, 187, 199, 199, 254, 281, 281, 306, 306, 325, 325, 341, 341, 353, 369, 398, 405], "ζ = 1/4*": [33, 33, 43, 97, 97, 128, 155, 155, 195, 195, 203, 249, 283, 283, 304, 304, 326, 326, 341, 341, 355, 371, 393, 407], "ζ = 3/8*": [48, 48, 63, 82, 82, 108, 167, 167, 187, 187, 217, 241, 285, 285, 302, 302, 327, 327, 341, 341, 357, 374, 388, 409], "ζ = 1/2": [59, 59, 72, 72, 78, 94, 176, 176, 180, 180, 230, 230, 287, 287, 300, 300, 328, 328, 340, 340, 358, 376, 386, 409]}}, "density_of_states": {"bin_width_cm-1": 25, "percent_of_modes": [0, 0, 0, 1, 1, 3, 5, 10, 12, 15, 2, 4, 10, 11, 11, 11, 3, 0]}, "mean_frequency_cm-1": 276, "mean_frequency_by_element_cm-1": {"Fe": 210, "Co": 231, "Al": 326}, "debye_temperature_of_the_mean_frequency_K": 530, "widest_gap_cm-1": 15, "branch_groups": [{"branches": 12, "range_cm-1": [0, 260], "kinetic_energy_percent": {"Co": 64, "Fe": 22, "Al": 14}}, {"branches": 12, "range_cm-1": [275, 431], "kinetic_energy_percent": {"Al": 86, "Co": 11}}], "zero_point_energy_meV_per_atom": 51.4, "vibrational_free_energy_meV_per_atom": {"50 K": 51, "100 K": 50, "200 K": 42, "298 K": 24, "600 K": -69, "1000 K": -250}, "vibrational_entropy_J_per_K_mol_atoms": {"50 K": 0.5, "100 K": 3.7, "200 K": 13.1, "298 K": 21.0, "600 K": 37.0, "1000 K": 49.5}, "isochoric_heat_capacity_J_per_K_mol_atoms": {"50 K": 1.7, "100 K": 8.6, "200 K": 18.0, "298 K": 21.4, "600 K": 24.0, "1000 K": 24.6}, "isochoric_specific_heat_at_298_K_J_per_g_K": 0.502, "mean_on_site_force_constant_N_per_m": {"Fe": 157, "Co": 200, "Al": 177}, "rms_displacement_along_one_axis_at_298_K_Å": {"Fe": 0.064, "Co": 0.058, "Al": 0.063}, "rms_displacement_along_one_axis_at_0_K_Å": {"Fe": 0.04, "Co": 0.037, "Al": 0.046}, "rms_displacement_by_axis_at_298_K_Å": {"Fe": {"c": 0.059, "perpendicular to c": 0.066}, "Co": {"c": 0.06, "perpendicular to c": 0.057}, "Al": {"c": 0.066, "perpendicular to c": 0.062}}}, "ground_state": {"method": "r²SCAN", "program": "dft", "energy_above_hull_meV_per_atom": 9, "magnetic_order": "antiferromagnetic"}, "notes_on_the_results": {"notes": ["The zone's boundary is listed only where a wave doubles the cell. The softest mode there has 68% of its kinetic energy on Co and 32% on Al, and moves the atoms mostly perpendicular to c.", "The forces are those of its calculated antiferromagnetic order at 0 K."]}, "run_times": {"this_property": ["r²SCAN single point, 37 runs (spin-polarised): from 36 s (16 atoms, 800 k-points) to 12 min (32 atoms, 400 k-points) on 16 vCPUs (Intel Xeon), summing to 3.4 h.", "phonopy, phonon spectrum and thermal properties from given force constants (8 atoms): 2 s on 4 vCPUs (AMD EPYC).", "phonopy, phonon density of states from given force constants (8 atoms): 3 s on 4 vCPUs (AMD EPYC).", "phonopy, phonon dispersion from given force constants (8 atoms): 2 s on 4 vCPUs (AMD EPYC).", "Together these used 54 vCPU-hours."]}}